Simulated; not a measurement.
{"material": "amorphous SiO₂/largely crystalline HfO₂ with an oxide layer of 50% Al and 50% Na", "family": "dipole layers between amorphous silica and largely crystalline hafnia", "design": {"dopant": "Na", "codopant": "Al", "share": 50}, "added_cations_1e14_per_cm2": {"Al": 3.63, "Na": 3.63}, "method": "Learned potentials made this structure. NEP89 quenched the two films, and PET-MAD relaxed them, and then, with every mass set to 25 u, melted the middle of the stack at 5000 K, held it at 3200 K for 4.5 ps, cooled it to 1400 K in 9 ps and then to 100 K, and relaxed it. r²SCAN at 500 eV (PAW, Γ point, dipole correction) then relaxed it for up to 12 steps, towards 0.12 eV/Å. Atoms tagged 0 stayed where the potentials put them, and those tagged 2 moved as one body. The undoped stacks' and crystalline oxides' values were calculated beforehand in the DFT code, with the same PAW files. A threshold shift is the vacuum step of a blank, which is the same stack with a layer of HfO₂, less this stack's.", "check_against_measurements": "This method missed its check: for six elements, differences between mean shifts were 0.32 V off, where 0.25 was allowed and predicting no change gives 0.44. That supports a large change's direction, and not its size. The other quantities are unchecked. Measured with Al alone, in other stacks: +40 mV for each 10¹⁴/cm² (Suarez-Segovia et al., IEEE Electron Device Letters), and +0.12 V for 0.56 nm of its oxide (Zheng et al., IEEE Transactions on Electron Devices, 2022). No measured shift was compared for Na.", "limits": "There is no silicon channel, gate metal or fixed charge, and the layer was put at the interface by hand. The potentials have no explicit long-range electrostatics. PET-MAD's energies favour large dipoles more than r²SCAN's do, so it probably exaggerates differences between layers. The slab's free faces can set its gap. The melt's height is fixed by an assumed volume for each oxide, which the added thickness mostly repeats.", "note": "This is one small glass. Its step scatters from glass to glass by 0.6 to 1.2 V, depending on the layer, so only the mean of many is a prediction. A state's shares are as the DFT code divides it among the atoms, and another division would give other shares.", "zero_of_the_shifts": "The blank only adds HfO₂ to HfO₂, which should shift nothing, yet its vacuum step lies 0.26 ± 0.05 V from that of the stack with no layer, for an unknown cause. So the zero of these shifts is unsure by about that much, and those from the blank were mostly more negative than the measured ones.", "threshold_shift_of_all_cells_V": {"mean": -0.811, "standard_error": 0.077, "cells": 125, "mean_from_the_stack_with_no_layer": -0.545}, "r2SCAN": {"vacuum_step_hafnia_less_silica_eV": -0.752, "slab_gap_eV": 4.492, "highest_filled_state_shares": {"O": 0.95, "Si": 0.01, "Hf": 0.04, "Na": 0.0, "Al": 0.0}, "lowest_empty_state_shares": {"O": 0.47, "Si": 0.03, "Hf": 0.45, "Na": 0.03, "Al": 0.01}, "threshold_shift_V": -0.264, "largest_force_left_eV_per_angstrom": 0.11, "dopants": {"Al": {"effective_coordination_number": 3.93, "oxygen_bond_angstrom": 1.787, "share_of_its_oxygens_on_Si": 0.71, "share_of_its_oxygens_on_Hf": 0.36}, "Na": {"effective_coordination_number": 3.88, "oxygen_bond_angstrom": 2.398, "share_of_its_oxygens_on_Si": 0.8, "share_of_its_oxygens_on_Hf": 0.6}}, "Si_O_Si_bridges": 39, "oxygens_on_one_Si": 18, "O_O_bonds": 0}, "structure_from_the_learned_potentials": {"cell_angstrom": [10.5, 10.5, 29.0], "elements": "O Si O O O Si Si Si Si O O Si O O O O Si O O O O O O Si O Si O O O O O Si O O O O Si O O Si O O Si O Si Si O O O Si Si Si Si O Si Si O Si O O O Si Si O O O O O O O O O O Hf O O O Hf Hf Hf O O O Hf O O O O Hf Hf Hf Hf O Hf Hf O O O O O Hf Hf O O O Hf Hf Hf O O O O O O O Hf O O O O O O O Hf O O Hf Hf Hf O O Hf O O O O Hf O O O O O O Hf Na Al O Na O O O O Na Al Al O Na O O Al", "tags": "1001110111111100000110001101011101111010101110000101000111010000011100012222111221212111111121221122212122212222111211122112121221112211221122121111111111111111", "positions_angstrom": [[4.172, 7.411, 14.004], [4.524, 10.298, 6.13], [1.972, 4.996, 6.676], [3.239, 10.328, 10.155], [4.596, 4.04, 11.006], [0.858, 9.333, 15.865], [3.104, 3.962, 7.247], [7.001, 8.65, 15.392], [5.299, 8.119, 13.14], [0.855, 8.55, 10.619], [8.028, 9.885, 15.101], [8.87, 4.651, 14.398], [2.087, 10.396, 12.541], [7.763, 4.796, 11.309], [4.598, 0.019, 7.768], [3.506, 0.895, 5.467], [0.924, 6.164, 7.142], [7.426, 4.479, 6.524], [9.435, 8.549, 8.84], [8.716, 2.418, 11.042], [5.017, 6.129, 16.428], [1.912, 10.171, 7.072], [0.801, 6.593, 8.711], [9.848, 1.529, 6.475], [7.404, 5.324, 14.201], [2.836, 2.482, 14.448], [3.828, 8.836, 5.906], [9.684, 0.519, 12.555], [4.62, 3.964, 6.579], [4.221, 1.544, 11.879], [5.48, 8.887, 9.651], [10.466, 7.596, 9.678], [3.237, 8.404, 8.425], [2.416, 9.231, 15.665], [2.436, 1.022, 18.546], [10.175, 5.59, 14.172], [3.681, 0.327, 12.82], [7.57, 10.186, 7.724], [3.64, 1.032, 14.303], [2.565, 8.672, 6.95], [0.586, 0.982, 10.456], [9.697, 3.078, 6.881], [7.909, 3.375, 12.056], [5.667, 7.377, 11.759], [5.809, 7.386, 10.159], [2.15, 1.126, 6.35], [9.974, 0.565, 7.788], [9.91, 5.659, 6.758], [6.497, 2.114, 7.111], [4.705, 4.737, 9.534], [7.138, 0.727, 6.54], [9.587, 1.047, 11.018], [8.919, 4.444, 7.229], [8.658, 4.427, 8.848], [4.135, 9.626, 9.053], [8.31, 5.588, 10.002], [4.807, 9.672, 12.796], [4.788, 3.015, 12.241], [6.092, 4.233, 8.726], [0.2, 0.064, 14.991], [2.488, 2.455, 7.246], [8.942, 10.105, 8.606], [6.124, 3.7, 7.182], [1.508, 7.546, 6.468], [8.492, 1.073, 5.695], [7.217, 6.752, 9.64], [8.622, 0.102, 10.113], [9.57, 6.507, 10.535], [3.309, 4.565, 8.712], [6.03, 0.002, 5.594], [0.724, 1.404, 5.618], [4.708, 6.327, 9.674], [3.789, 2.849, 21.715], [5.539, 3.965, 21.996], [0.293, 5.376, 21.514], [5.533, 5.336, 23.465], [5.219, 0.948, 18.388], [7.25, 0.042, 19.293], [7.053, 5.747, 19.538], [7.292, 1.382, 23.106], [7.29, 0.126, 21.524], [7.238, 4.548, 17.915], [2.038, 0.086, 23.478], [3.828, 7.716, 16.137], [7.287, 8.1, 21.707], [5.658, 9.45, 19.929], [0.5, 4.399, 17.6], [10.103, 6.861, 17.839], [3.815, 10.066, 19.236], [0.461, 0.122, 19.295], [0.421, 5.564, 19.364], [9.062, 3.189, 17.844], [3.778, 5.376, 21.514], [5.714, 2.883, 18.182], [9.043, 3.964, 21.999], [9.036, 5.339, 23.466], [8.929, 4.468, 16.032], [5.582, 4.033, 19.922], [9.045, 0.087, 23.476], [5.54, 0.087, 23.479], [5.537, 9.217, 22.006], [3.743, 5.41, 19.423], [3.786, 0.125, 21.522], [1.953, 9.42, 19.921], [0.292, 2.849, 21.717], [3.783, 6.627, 23.1], [2.04, 3.967, 22.003], [0.344, 6.084, 16.085], [0.291, 0.127, 21.518], [0.286, 8.101, 21.71], [5.543, 2.529, 23.526], [2.032, 7.78, 23.529], [9.117, 4.44, 19.746], [2.234, 6.328, 15.89], [7.565, 2.005, 18.814], [3.791, 1.38, 23.106], [3.763, 8.76, 17.852], [5.861, 3.269, 16.228], [1.458, 2.334, 13.625], [2.042, 2.529, 23.533], [5.538, 7.777, 23.528], [8.999, 1.801, 16.495], [5.291, 6.571, 19.324], [7.285, 6.63, 23.095], [8.053, 9.683, 17.605], [7.282, 5.375, 21.51], [1.993, 2.892, 17.99], [9.038, 9.217, 22.002], [0.292, 1.378, 23.106], [0.092, 2.034, 18.708], [2.143, 6.518, 19.153], [6.584, 5.102, 16.035], [7.294, 2.85, 21.712], [9.033, 7.779, 23.527], [5.508, 8.998, 15.848], [1.889, 4.04, 19.84], [2.035, 9.217, 22.003], [3.785, 8.1, 21.716], [3.808, 3.793, 18.137], [8.002, 7.366, 19.203], [2.036, 5.337, 23.476], [9.041, 2.53, 23.533], [9.135, 9.89, 19.873], [0.286, 6.631, 23.1], [7.365, 0.293, 13.155], [1.635, 10.111, 10.76], [6.802, 8.192, 13.796], [2.873, 5.639, 13.754], [7.704, 7.407, 16.246], [3.879, 3.51, 13.56], [2.539, 2.762, 15.992], [0.138, 9.848, 17.307], [9.265, 7.558, 13.309], [0.662, 0.793, 13.468], [9.084, 0.11, 16.317], [6.411, 2.821, 12.478], [4.245, 0.315, 16.301], [0.028, 8.002, 15.445], [8.835, 3.372, 13.395], [8.631, 7.937, 17.721]]}, "structure_after_r2SCAN": {"cell_angstrom": [10.5, 10.5, 29.0], "elements": "O Si O O O Si Si Si Si O O Si O O O O Si O O O O O O Si O Si O O O O O Si O O O O Si O O Si O O Si O Si Si O O O Si Si Si Si O Si Si O Si O O O Si Si O O O O O O O O O O Hf O O O Hf Hf Hf O O O Hf O O O O Hf Hf Hf Hf O Hf Hf O O O O O Hf Hf O O O Hf Hf Hf O O O O O O O Hf O O O O O O O Hf O O Hf Hf Hf O O Hf O O O O Hf O O O O O O Hf Na Al O Na O O O O Na Al Al O Na O O Al", "tags": "1001110111111100000110001101011101111010101110000101000111010000011100012222111221212111111121221122212122212222111211122112121221112211221122121111111111111111", "positions_angstrom": [[4.532, 7.478, 14.096], [4.524, 10.298, 6.13], [1.972, 4.996, 6.676], [3.274, 10.358, 10.149], [4.684, 4.025, 10.997], [1.193, 9.463, 15.893], [3.104, 3.962, 7.247], [7.306, 8.856, 15.404], [5.569, 8.231, 13.16], [0.89, 8.586, 10.603], [8.337, 10.084, 15.135], [9.208, 4.833, 14.374], [2.215, 10.466, 12.546], [7.803, 4.833, 11.297], [4.598, 0.019, 7.768], [3.506, 0.895, 5.467], [0.924, 6.164, 7.142], [7.426, 4.479, 6.524], [9.435, 8.549, 8.84], [8.804, 2.448, 11.094], [5.401, 6.316, 16.554], [1.912, 10.171, 7.072], [0.801, 6.593, 8.711], [9.848, 1.529, 6.475], [7.768, 5.574, 14.22], [3.014, 2.566, 14.457], [3.828, 8.836, 5.906], [9.838, 0.57, 12.574], [4.62, 3.964, 6.579], [4.382, 1.574, 11.885], [5.478, 8.874, 9.627], [10.486, 7.618, 9.681], [3.237, 8.404, 8.425], [2.748, 9.356, 15.672], [2.857, 1.233, 18.559], [10.54, 5.729, 14.135], [3.82, 0.376, 12.837], [7.57, 10.186, 7.724], [3.79, 1.102, 14.309], [2.565, 8.672, 6.95], [0.664, 1.017, 10.44], [9.697, 3.078, 6.881], [8.047, 3.462, 12.092], [5.891, 7.468, 11.776], [5.865, 7.4, 10.171], [2.15, 1.126, 6.35], [9.974, 0.565, 7.788], [9.91, 5.659, 6.758], [6.497, 2.114, 7.111], [4.717, 4.743, 9.541], [7.138, 0.727, 6.54], [9.674, 1.078, 11.029], [8.919, 4.444, 7.229], [8.658, 4.427, 8.848], [4.135, 9.626, 9.053], [8.337, 5.612, 9.985], [4.942, 9.726, 12.796], [4.936, 3.047, 12.249], [6.092, 4.233, 8.726], [0.481, 0.173, 15.02], [2.488, 2.455, 7.246], [8.942, 10.105, 8.606], [6.124, 3.7, 7.182], [1.508, 7.546, 6.468], [8.492, 1.073, 5.695], [7.236, 6.749, 9.577], [8.698, 0.137, 10.12], [9.593, 6.523, 10.517], [3.309, 4.565, 8.712], [6.03, 0.002, 5.594], [0.724, 1.404, 5.618], [4.731, 6.327, 9.772], [4.237, 3.102, 21.745], [5.988, 4.218, 22.027], [0.741, 5.628, 21.545], [5.981, 5.589, 23.496], [5.632, 1.16, 18.384], [7.688, 0.263, 19.33], [7.5, 5.946, 19.566], [7.74, 1.635, 23.136], [7.738, 0.378, 21.554], [7.66, 4.755, 17.921], [2.486, 0.339, 23.508], [4.177, 7.873, 16.2], [7.735, 8.352, 21.737], [6.096, 9.69, 19.957], [0.889, 4.594, 17.623], [10.491, 7.036, 17.834], [4.249, 10.285, 19.268], [0.892, 0.326, 19.318], [0.853, 5.783, 19.387], [9.473, 3.38, 17.869], [4.226, 5.629, 21.545], [6.125, 3.081, 18.197], [9.491, 4.217, 22.03], [9.484, 5.592, 23.497], [9.309, 4.643, 16.008], [6.016, 4.241, 19.942], [9.493, 0.339, 23.506], [5.988, 0.34, 23.51], [5.985, 9.47, 22.037], [4.194, 5.609, 19.439], [4.234, 0.378, 21.553], [2.388, 9.655, 19.957], [0.74, 3.102, 21.747], [4.231, 6.88, 23.13], [2.488, 4.219, 22.033], [0.696, 6.209, 16.089], [0.739, 0.38, 21.549], [0.734, 8.354, 21.74], [5.991, 2.782, 23.556], [2.48, 8.032, 23.56], [9.546, 4.665, 19.777], [2.584, 6.472, 15.939], [7.984, 2.221, 18.852], [4.239, 1.633, 23.136], [4.16, 8.988, 17.875], [6.259, 3.461, 16.238], [1.622, 2.423, 13.656], [2.49, 2.782, 23.563], [5.986, 8.03, 23.558], [9.396, 1.982, 16.538], [5.733, 6.772, 19.375], [7.733, 6.882, 23.126], [8.456, 9.88, 17.638], [7.73, 5.628, 21.541], [2.392, 3.097, 18.036], [9.486, 9.47, 22.033], [0.74, 1.631, 23.137], [0.506, 2.241, 18.744], [2.585, 6.708, 19.148], [6.956, 5.299, 16.063], [7.742, 3.103, 21.742], [9.481, 8.032, 23.557], [5.814, 9.204, 15.854], [2.315, 4.258, 19.865], [2.484, 9.47, 22.033], [4.233, 8.353, 21.746], [4.221, 3.967, 18.159], [8.43, 7.572, 19.222], [2.484, 5.59, 23.507], [9.489, 2.783, 23.563], [9.571, 10.103, 19.902], [0.734, 6.884, 23.13], [7.512, 0.532, 13.29], [1.689, 10.144, 10.784], [7.077, 8.426, 13.79], [3.21, 5.745, 13.817], [8.045, 7.631, 16.252], [4.051, 3.567, 13.558], [2.815, 2.91, 16.0], [0.525, 10.012, 17.339], [9.448, 7.791, 13.536], [0.824, 0.89, 13.468], [9.442, 0.292, 16.334], [6.556, 2.897, 12.544], [4.521, 0.509, 16.341], [0.357, 8.138, 15.467], [9.041, 3.542, 13.379], [9.023, 8.13, 17.724]]}, "run_times": ["melt and quench of 2 cells with the learned potential PET-MAD, 64 runs (160 atoms): 2,497 to 6,176 s each on 4 vCPUs (AMD EPYC, Intel Xeon).", "r²SCAN relaxation, 125 runs (160 atoms): 102 to 936 s each on 16 vCPUs (AMD EPYC, Intel Xeon).", "HSE06 single point, 4 runs (160 atoms): 386 to 855 s each on 16 vCPUs (AMD EPYC, Intel Xeon)."]}